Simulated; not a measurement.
{"material": "amorphous Nb₀.₇Mg₀.₃O₂.₀₅ on 4H-SiC", "family": "amorphous insulators on GaN and silicon carbide", "design": {"channel": "4H-SiC", "host": "Nb", "guest": "Mg", "share": 0.3, "nitrogen": 0}, "what": "band alignment of amorphous Nb₀.₇Mg₀.₃O₂.₀₅ on 4H-SiC(0001)", "method": "The line-up is the mean of 10 stacks in r²SCAN, and the insulator's edges are the median of 6 vibrating cells in dielectric-dependent PBE0. All were quenched with the learned potential PET-MAD. The channel's edges are HSE06's, with spin–orbit coupling. The code is our DFT code, but for the channel's lattice and spin–orbit shift and the permittivity, which are VASP's. The interfaces are abrupt, with no interlayer. A stack has a gap if r²SCAN gives it over 0.3 eV at its one k-point. The others are averaged in, and the barriers are unsound if they are the majority. The optical permittivity is from r²SCAN in VASP.", "check_against_measurements": {"summary": "Barriers for holes were compared with 18 photoemission values from three groups, mostly of simple oxides on GaN. A change of insulator within one group's values was 0.63 eV off, against 1.03 eV for predicting no change, but among the metal oxides alone it was hardly better than predicting no change. Barriers for electrons failed the same check (1.6 eV off, no better than no change), and oxynitrides, the interface's own dipole and the other properties are unchecked.", "properties": {"barrier for holes": {"bar": "missed, with an error in a change of 0.63 eV, where 0.5 was allowed and predicting no change gives 1.03", "least_change_taken_as_resolved": "0.65 eV"}}, "failed": {"barrier for electrons": "an error in a change of 1.63 eV, against a bar of 0.50 and 1.60 for predicting no change"}}, "known_limit": "Against 12 measured cases on GaN and SiC, ten of this method's conduction edges were within about 0.8 eV, as often high as low. MgO's was about 3 eV too low, and that of an oxide of Al and Ti 1.5 eV too high. So a change in the barrier for electrons between insulators was no better than predicting none.", "caveats": ["By our own rule, a cell is partly crystallised if its cations' strongest Bragg peak is over half a perfect crystal's. Glassy ones have 0.15 to 0.4 of it, and some lie between.", "The hybrid's gaps of these glasses can miss those of real films by about 2 eV either way. Silica's is 9.9 eV against a measured 8.9 (Afanas'ev and Stesmans, 2000), and MgO's barriers on GaN are 2.3 eV for holes and 0.1 for electrons, against a measured 1.2 and 2.8 (Supardan and colleagues, 2019)."], "percent_of_stacks_with_a_gap": 90.0, "channel_gap_ev": 3.137, "values": {"electron_barrier_ev": -0.183, "hole_barrier_ev": 2.591, "insulator_gap_ev": 5.545}, "standard_errors_of_sampling": {"electron_barrier_ev": 0.123, "hole_barrier_ev": 0.114, "insulator_gap_ev": 0.143}, "partly_crystallised_but_counted_with_the_rest": {"stacks": "0 of 10", "cells_of_the_glass": "0 of 6"}, "definitions": "The barrier for holes is the channel's valence edge less the insulator's, and that for electrons is the insulator's conduction edge less the channel's. By our own rule, the glass's valence edge passes over one filled level for every 20 anions, which in oxides usually puts it 0.2 to 0.7 eV under the highest, and with nitrogen can put it further. Its conduction edge passes over up to as many empty levels that are spread over fewer than ten atoms.", "run_times": ["r²SCAN and HSE06 on the channel's crystal in our DFT code (8 atoms): 8 s on 16 vCPUs (Intel Xeon).", "melt, quench and vibrations of the glass with PET-MAD, 6 runs (104 atoms): 2,151 to 2,569 s each on 4 vCPUs (AMD EPYC).", "r²SCAN relaxation of the glass in our DFT code, 6 runs (104 atoms): 253 to 961 s each on 16 vCPUs (AMD EPYC, Intel Xeon).", "levels of the glass in our DFT code, once with HSE06 and twice with dielectric-dependent PBE0, 6 runs (104 atoms): 271 to 392 s each on 16 vCPUs (AMD EPYC).", "melt and quench of the insulator on the channel with PET-MAD, 10 runs (275 atoms): 616 to 1,737 s each on 16 vCPUs (AMD EPYC, Intel Xeon).", "r²SCAN relaxation of the stack in our DFT code, 10 runs (371 atoms): 213 to 599 s each on 16 vCPUs (AMD EPYC, Intel Xeon)."]}